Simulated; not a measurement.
{"formula": "BaSnF6", "space_group": "Fm-3m", "property": "electronic permittivity and Born charges", "method": {"name": "HSE06 perturbation theory, with the ions held, on the structure from r²SCAN", "program": "dft", "known_error": "In our tests of HSE06 on 19 crystals without moments, the electronic permittivity was typically 2% from the measured one, and at worst 35% too low."}, "notes": ["The indices and the reflectance, at normal incidence, hold well below the gap and above the vibrations, and the polarisability is by Clausius and Mossotti's relation.", "Tensors have x along a and y in the plane of a and b, and a Born tensor is that of the atom at its site's listed position, with a row for each direction of the field.", "The structure's stability wasn't tested in HSE06.", "The values leave out spin–orbit coupling.", "The remaining notes are on the crystal's structure and ground state.", "The gap of a halide in r²SCAN is typically 25 to 35% too narrow, by our tests."], "caution": "The crystal's structure or ground state is in some doubt; see the notes after the results.", "values": {"electronic_permittivity": 1.76, "refractive_index": 1.33, "principal_refractive_indices": [1.325, 1.325, 1.325], "birefringence": 0.0, "reflectance_below_the_gap": 0.02, "electronic_polarisability_Å3_per_formula_unit": 9.11, "electronic_permittivity_tensor": [[1.76, 0, 0], [0, 1.76, 0], [0, 0, 1.76]], "born_charges_e": [{"site": "Ba", "mean": 2.61}, {"site": "Sn", "mean": 3.73}, {"site": "F", "mean": -1.06, "tensor": [[-1.86, 0, 0], [0, -0.66, 0], [0, 0, -0.66]]}]}, "structure": {"cell": {"a": 9.119}, "sites": [["Ba", "4a", 0, 0, 0], ["Sn", "4b", 0.5, 0.5, 0.5], ["F", "24e", 0.2837, 0, 0]], "relaxed_in": "r²SCAN", "starting_structure": "a calculated one from the Alexandria database"}, "ground_state": {"method": "r²SCAN", "program": "dft", "energy_above_hull_meV_per_atom": 60, "magnetic_order": "none"}, "notes_on_the_results": {"notes": ["The remaining notes are on the crystal's structure and ground state.", "The crystal lies 60 meV per atom above another structure of this formula, one from the Materials Project in space group R-3."]}, "run_times": {"this_property": ["HSE06 single point (8 atoms, 16 k-points): 8 s on 16 vCPUs (Intel Xeon).", "HSE06 DFPT permittivity and Born charges with their ground state (8 atoms, 16 k-points, further k-points of its own for the field's response): 33 s on 16 vCPUs (Intel Xeon).", "Together these used 11 vCPU-minutes."]}}